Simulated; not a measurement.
{"formula": "B6P", "space_group": "R-3m", "property": "relaxed structure and ground state", "method": {"name": "vdW-DF3-opt2", "program": "VASP 6.6.1", "in_general": "The crystal is relaxed with density functional theory in VASP, a plane-wave PAW code, using vdW-DF3-opt2, a nonlocal van der Waals functional, with spin. DFT starts from a learned potential's guess (PET-MAD or PET-OMat) where that lies near the starting structure, and from the starting structure too where the guess goes far. A few collinear magnetic orders are tried wherever a moment survives, and the relaxation keeps the starting symmetry unless such an order lowers it. All this is at 0 K, for perfectly ordered crystals, without zero-point energy, spin–orbit coupling or a Hubbard U. VASP gives the energies, forces and stresses, and our own optimiser moves the atoms and the cell, with the stress corrected for the finite cutoff."}, "structure": {"cell": {"a": 5.981, "c": 11.806}, "sites": [["B", "18h", 0.1045, 0.8955, 0.3823], ["B", "18h", 0.1554, 0.8446, 0.5284], ["P", "6c", 0, 0, 0.0953]], "relaxed_in": "vdW-DF3-opt2", "starting_structure": "a calculated one from the Materials Project", "before_relaxation": {"space_group": "R-3m", "cell": {"a": 5.979, "c": 11.828}, "sites": [["B", "18h", 0.1046, 0.8954, 0.3826], ["B", "18h", 0.1556, 0.8444, 0.5285], ["P", "6c", 0, 0, 0.0947]]}}, "values": {"volume_Å3_per_atom": 8.71, "density_g_per_cm3": 2.61, "formation_energy_eV_per_atom": -0.296, "band_gap_eV": 2.45, "least_direct_gap_eV": 2.5, "magnetic_order": "none"}, "notes_on_the_results": {"notes": ["Relaxed B₆P: space group R-3m, 14 atoms in the primitive cell, 8.71 Å³ per atom, 2.61 g/cm³", "Neighbours: B1 has 6 B at 1.73 to 1.88 Å. B2 has 5 B (2 at 1.74, 2 at 1.77 and 1 at 1.80 Å) and 1 P at 1.91 Å. P has 3 B at 1.91 Å and 1 P at 2.25 Å.", "Formation energy: −0.296 eV per atom, from α-rhombohedral B (space group R-3m) and black P (space group Cmce; measured enthalpies usually start from red P or else from white P, which lies higher).", "Magnetism: no moments survive from a start with parallel spins.", "Band gap (vdW-DF3-opt2): 2.45 eV, indirect, from the zone-boundary point k = (0, 0, 1.5) to the zone-boundary point k = (0.5, 0, 0.5). The least direct gap is 2.50 eV, at the zone-boundary point k = (0.5, 0, 0.5). Here k is in the reciprocal axes of the conventional cell."]}, "run_times": {"this_calculation": ["VASP, vdW-DF3-opt2 single point, 2 runs (14 atoms): 26 s (50 k-points, spin-polarised, light settings) and 32 s (175 k-points) on 16 vCPUs (AMD EPYC).", "The learned potential PET-OMat, finite-difference Hessian to precondition DFT's relaxation (14 atoms): 13 s on 4 vCPUs (AMD EPYC).", "VASP, vdW-DF3-opt2 relaxation (14 atoms, 50 k-points, 3 steps): 66 s on 16 vCPUs (Intel Xeon).", "VASP, vdW-DF3-opt2 single point with band energies, 2 runs (14 atoms, 80 k-points): 40 s (bands at 25 k-points) and 48 s (bands at 98 k-points) on 16 vCPUs (AMD EPYC).", "Together these used 57 vCPU-minutes."]}}